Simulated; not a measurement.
{"formula": "Ba2TeO5", "space_group": "C2/c", "property": "spin–orbit splittings at the band edges", "method": {"name": "r²SCAN with spin–orbit coupling", "program": "dft", "known_error": "In our tests on 11 semiconductors with no atom heavier than tellurium, r²SCAN's split-off energies were typically 5% under the measured ones (in Carrier and Wei, arXiv:cond-mat/0403409), while its gaps are usually too narrow, and its spin splittings have had only one test against measurement (Sakano et al., arXiv:1205.3005)."}, "notes": ["The bands, and so the gap, were made self-consistent with spin–orbit coupling, with no atom moved.", "The crystal has an inversion, which with time reversal keeps every level twofold, so no band's spins are split.", "The remaining notes are on the crystal's structure and ground state.", "The gap in r²SCAN is typically 20 to 30% too narrow, by our tests."], "values": {"r²SCAN_gap_without_the_coupling_eV": 3.28, "r²SCAN_gap_with_the_coupling_eV": 3.29, "valence_top_at": "Γ", "conduction_bottom_at": "Γ", "valence_spin_splitting_meV": 0, "valence_spin_splitting_coefficient_α_eV_Å": 0, "conduction_spin_splitting_meV": 0, "conduction_spin_splitting_coefficient_α_eV_Å": 0}, "structure": {"cell": {"a": 13.034, "b": 6.119, "c": 7.661, "beta": 123.26}, "sites": [["Ba", "8f", 0.1624, 0.4948, 0.4803], ["Te", "4a", 0, 0, 0], ["O", "4e", 0, 0.8744, 0.25], ["O", "8f", 0.0543, 0.2797, 0.1232], ["O", "8f", 0.1664, 0.0958, 0.6262]], "relaxed_in": "r²SCAN", "starting_structure": "a calculated one from the Open Quantum Materials Database"}, "ground_state": {"method": "r²SCAN", "program": "dft", "energy_above_hull_meV_per_atom": 38, "magnetic_order": "none"}, "notes_on_the_results": {"notes": ["Without the coupling, neither edge is a threefold level that lies clear of the other bands, so no split-off energy is given."]}, "run_times": {"this_property": ["r²SCAN+SOC single point with band energies (16 atoms, 36 k-points, with a search for the band edges over many further k-points): 13 s on 16 vCPUs (AMD EPYC)."]}}